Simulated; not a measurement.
{"defect": "interstitial H", "place": "0.5 Å into the Si from interface 1, Si(001) under SiO₂", "stack": "SiO₂ on Si(001)", "series": ["interstitial H in a stack of SiO₂ on Si(001), by its depth at interface 1, Si(001) under SiO₂"], "model": "The clean cell has 258 atoms and is 12.2 × 12.2 Å in the plane. It repeats 18 Å of Si and 12 Å of amorphous SiO₂, with no vacuum. In the plane the Si has r²SCAN's lattice constant (a = 5.444 Å). The film is one small, fully bonded network of about 2.3 g/cm³, which stands in for the glass. The channel's atoms with one, two and three bonds to O number 2, 6 and 2 at interface 1, and 4, 5 and 2 at interface 2. The cell is one of 48 networks that were annealed by switching bonds under a model of springs, with six H atoms on chosen sorts of site. The learned potential PET-MAD relaxed the lowest, and r²SCAN chose among eight for a low energy, a clean gap, a small field in the channel and a usual density. The cell was aged until 47 anneals and pushes with PET-MAD proposed nothing that r²SCAN put 0.01 eV lower. r²SCAN then relaxed its atoms and its period. A real interface has many local structures, and this is only one.", "method": "Plane-wave PAW DFT in our DFT code, with waves that fade out about a cutoff of 510 eV and end at 561, the one k-point (¼, ¼, ¼) and 0.01 eV of Gaussian smearing. The meta-GGA r²SCAN and the screened hybrid HSE06 each relaxed all the atoms, at a fixed lattice. The learned potential PET-MAD, which knows no charge, relaxed 74 starts near this site and proposed 27 forms. Rough neutral single points, and then the relaxed states' orbitals, suggested which charges could be stable with the Fermi level between about -1.6 and 2.7 eV on HSE06's scale below. No charge past ±4 was tried, nor past ±2 in a cell that differs from the clean one only by an O atom or an added H. r²SCAN relaxed the likeliest forms, and some that were built by rule, with the charge +1, 0 or −1. In each charge that it held, it also relaxed any new form among the lowest two that another learned potential found from those forms and 32 or more distortions. That search had two rounds, whose starts and forms are counted together, repeats included. The second had more and other distortions, and handed up to twice as many forms to r²SCAN. HSE06 relaxed the lowest of them and further starts, with the charge +1, 0 or −1. Each charge's lowest state was then solved again, in every functional, with a free spin and a search for lower electronic states. A charge counts only if it stays at the defect. Its periodic images are removed by this study's own solution of Komsa and Pasquarello's model, with a Gaussian charge and a fitted dipole between layers of calculated permittivity, lined up at the far atoms. As a check, HSE06 relaxed each state again in a cell of twice the area, without that search. A layer's band edges are calculated apart, in the same functional on a k-mesh, and lined up by the potential at its inner atoms. They are the bulk material's, and lack a thin layer's confinement, though a monolayer's are those of the lone sheet. A crystal's have r²SCAN's shift from spin–orbit coupling, which nothing else has, and a glass's lie in the tails of its bands. No energy has vibrations or temperature.", "known_errors": "Against 10 measured levels of dangling bonds at Si and SiC under SiO₂, HSE06 was 0.58 eV off on average (28% of the gap). That failed our check, as it did no better between like cases than predicting no change. On Si its +1/0 levels were on average 0.31 eV too low (28%), and its 0/−1 levels 0.13 eV too high (12%). On SiC those of a C adatom over a second-layer C, which may not be the measured centre, were 2.01 eV too high (62%). Against 46 measured levels of main-group defects in bulk crystals, placed in the middle of such stacks' channels, HSE06 gave a value for 43, and was 0.13 eV off on average (7% of the gap). That missed our marks, but beat predicting no change between like cases. Against 24 measured levels of transition metals placed likewise, HSE06 was 0.18 eV off on average (13% of the gap). That passed our check. Against 9 measured levels in insulators, which are less surely assigned, HSE06 gave a value for 7, and was 0.54 eV off on average (8% of the insulator's calculated gap), mostly too low. That missed our marks, but beat predicting no change between like cases. Against 36 measured valence offsets at insulators, HSE06 was 0.73 eV off on average (36% of their size), mostly too low. That missed our marks, but beat predicting no change between like cases. HSE06's isotropic hyperfine couplings were a median of 22% from 9 measured ones. That missed our marks, but beat predicting no change between like cases. This stack's HSE06 barrier for holes from Si into amorphous SiO₂, as a mean over its interfaces, is 0.74 eV (17%) under the median of 4 laboratories' measurements. This stack's HSE06 barrier for electrons from the valence edge of Si into amorphous SiO₂, as a mean over its interfaces, is 0.49 eV (12%) under the median of 2 laboratories' measurements. A 4×4 k-mesh moved r²SCAN's formation energies of seven defects by up to 0.03 eV (about 1%) in a stack on Si that is 12 Å wide, and a Si vacancy's by 0.18 eV (about 5%) in one of 11 Å. The search for forms had one round unless the method says two, and it can miss a lower one, above all in a glass. After one round, a harder search put some charge over 0.1 eV lower in r²SCAN in 18 of 70 random defects, by 0.55 eV on average (19% of those formation energies) and up to 1.3. After two, a third round did so in 8 of 50 others, by 0.47 eV on average (23% of those formation energies) and up to 1.0. A state with fewer than two unpaired electrons had our DFT code's light search for lower electronic states, and its standard one lowered none of 180 such states. In 139 defects, VASP's r²SCAN levels on the same structures differed by 0.02 eV on average (0.8% of the first layer's HSE06 gap).", "notes": ["In charge +1 the atoms ended in different forms in HSE06 and r²SCAN, so part of their difference is one of structure.", "In charge +1 it lies 1.0 Å into the amorphous SiO₂ from interface 1, Si(001) under SiO₂.", "In charge −1 it lies 1.7 Å into the Si from interface 1, Si(001) under SiO₂."], "conventions": "Edges, levels and orbitals count from each functional's own valence edge of Si, where that layer comes nearest to the defect. A formation energy has the Fermi level there, and exchanges atoms with H₂ molecules. Atoms keep their numbers in the clean stack. The near atoms' places count from the defect's centre, with z across the layers. Each is at its periodic image nearest that, so a bond may cross the cell's edge. An IAO charge is an atom's charge in our DFT code's intrinsic atomic orbitals. A distortion includes any shift of whole layers against each other, which so small a cell can exaggerate.", "band_edges_eV": {"HSE06": {"Si": {"valence": 0.0, "conduction": 1.13}, "amorphous SiO₂": {"valence": -3.6, "conduction": 3.87}}, "HISS": {"Si": {"valence": 0.0, "conduction": 1.41}, "amorphous SiO₂": {"valence": -4.1, "conduction": 4.45}}, "TASK": {"Si": {"valence": 0.0, "conduction": 1.0}, "amorphous SiO₂": {"valence": -3.39, "conduction": 5.1}}, "r²SCAN": {"Si": {"valence": 0.0, "conduction": 0.76}, "amorphous SiO₂": {"valence": -3.01, "conduction": 3.35}}, "G₀W₀ from HSE06, in the bulk crystal, on HSE06's scale, with no like correction to the defect's levels": {"known_error": "G₀W₀'s edges aren't shown to be better than the hybrids'. It has no vertex terms or vibrations, its gap of Si is 1.41 eV, or 26% over the 1.12 measured at room temperature, and a start from r²SCAN made seven crystals' gaps 6 to 15% narrower.", "Si": {"valence": -0.55, "conduction": 0.86}}}, "lowest held charges as the Fermi level rises through the gap of Si": {"HSE06": ["+1", "0", "−1"], "HISS": ["+1", "0", "−1"], "TASK": ["+1", "0", "−1"], "r²SCAN": ["+1", "0", "−1"]}, "charge_transition_levels": [{"charges": "+1/0", "eV": {"HSE06": 0.66, "HISS": 0.79, "TASK": 0.32, "r²SCAN": 0.35}, "against Si": {"in the gap": ["HSE06", "HISS", "TASK", "r²SCAN"]}, "in_HSE06": {"both_charges_can_be_the_lowest": true, "mass_weighted_distortion_angstrom_root_u": 7.8, "note": "The two charges differ in their bonds, so the distortion and any relaxation energy include that rebonding, which may have a barrier.", "from the edges of Si, eV": {"over_valence": 0.66, "under_conduction": 0.47}, "from the edges of amorphous SiO₂, eV": {"over_valence": 4.26, "under_conduction": 3.22}, "at the fixed atoms of charge 0": {"vertical_level_eV": 0.06, "relaxation_energy_eV": 0.6}, "eV in a cell of twice the area": 0.64}}, {"charges": "0/−1", "eV": {"HSE06": 0.84, "HISS": 1.19, "TASK": 0.68, "r²SCAN": 0.66}, "against Si": {"in the gap": ["HSE06", "HISS", "TASK", "r²SCAN"]}, "in_HSE06": {"both_charges_can_be_the_lowest": true, "mass_weighted_distortion_angstrom_root_u": 7.0, "note": "The two charges differ in their bonds, so the distortion and any relaxation energy include that rebonding, which may have a barrier.", "from the edges of Si, eV": {"over_valence": 0.84, "under_conduction": 0.28}, "from the edges of amorphous SiO₂, eV": {"over_valence": 4.44, "under_conduction": 3.03}, "at the fixed atoms of charge 0": {"vertical_level_eV": 1.29, "relaxation_energy_eV": 0.45}, "eV in a cell of twice the area": 0.84}}], "U = E(q+1) + E(q−1) − 2E(q), in eV, by q": {"0": {"HSE06": 0.18, "HISS": 0.4, "TASK": 0.37, "r²SCAN": 0.31}}, "charge_states": [{"charge": "+1", "formation_energy_eV": {"HSE06": 0.71, "HISS": 0.56, "r²SCAN": 0.92}, "in_HSE06": {"net_spin_moment_mu_B": 0, "atoms": [{"atom": "H259", "bonds_angstrom": {"O183": 0.972}, "iao_charge": 0.45}], "new_bonds_angstrom": {"O183–H259": 0.97}, "largest_move_of_a_host_atom_angstrom": {"within 5 Å": 1.65, "beyond": 0.08}, "included_correction_for_periodic_images_eV": 0.11, "near_atoms_angstrom": {"H132": [1.09, -0.22, 0.24], "Si125": [0.62, 0.95, -0.56], "Si114": [-1.21, 0.26, -1.92], "Si131": [0.54, 2.59, 1.16], "O196": [-2.62, -1.31, 0.67], "O207": [-0.48, -2.45, 1.74], "Si121": [-3.0, -0.32, -0.57], "O251": [0.08, 2.0, 2.59], "Si115": [2.32, 1.54, -2.04], "O189": [-3.26, 1.13, 0.13], "Si166": [-2.09, -2.55, 1.55], "Si104": [-0.63, -1.63, -3.22], "Si148": [0.93, -3.29, 1.72], "O183": [-0.67, 3.81, 0.75], "Si113": [-0.09, -3.53, -1.87], "Si124": [1.85, -3.58, -0.5], "H259": [-1.26, 4.08, 1.47]}}, "change of HSE06's formation energy in a cell of twice the area, eV": 0.02, "higher_forms_without_the_electronic_search": {"r²SCAN": [{"eV_higher": 0.13, "net_spin_moment_mu_B": 0, "new_bonds_angstrom": {"O183–H259": 0.98}}, {"eV_higher": 0.31, "net_spin_moment_mu_B": 0, "new_bonds_angstrom": {"O189–H259": 0.98}}, {"eV_higher": 0.46, "net_spin_moment_mu_B": 0, "new_bonds_angstrom": {"Si125–H259": 1.49, "Si131–O241": 1.83}, "broken_bonds_angstrom": {"Si125–Si131": 4.2}}, {"eV_higher": 0.57, "net_spin_moment_mu_B": 0, "new_bonds_angstrom": {"Si125–H259": 1.5}, "broken_bonds_angstrom": {"Si115–Si125": 2.81}}]}}, {"charge": "0", "formation_energy_eV": {"HSE06": 1.37, "HISS": 1.35, "r²SCAN": 1.27}, "in_HSE06": {"net_spin_moment_mu_B": 1, "atoms": [{"atom": "H259", "bonds_angstrom": {"Si125": 1.487}, "iao_charge": -0.08}, {"atom": "Si114", "bonds_angstrom": {"Si121": 2.307, "Si104": 2.307, "Si102": 2.33}, "bond_angles_degrees": [108.6, 111.5, 119.8], "iao_charge": -0.12, "iao_charge_in_the_clean_stack": -0.07}, {"atom": "Si125", "bonds_angstrom": {"H259": 1.487, "H132": 1.487, "Si131": 2.335, "Si115": 2.343}, "bond_angles_degrees": [103.3, 105.5, 105.7, 108.4, 113.2, 119.4], "iao_charge": 0.1, "iao_charge_in_the_clean_stack": 0.0}], "new_bonds_angstrom": {"Si125–H259": 1.49}, "broken_bonds_angstrom": {"Si114–Si125": 3.42}, "largest_move_of_a_host_atom_angstrom": {"within 5 Å": 1.36, "beyond": 0.15}, "hirshfeld_spins": {"Si114": 0.48}, "hyperfine_couplings_MHz": [{"atom": "Si114", "isotope": "Si-29", "isotropic": -243.3, "principal_values": [-376.5, -177.2, -176.3]}, {"atom": "Si125", "isotope": "Si-29", "isotropic": -70.8, "principal_values": [-77.3, -68.7, -66.4]}, {"atom": "Si91", "isotope": "Si-29", "isotropic": -38.3, "principal_values": [-49.2, -33.4, -32.3]}, {"atom": "H259", "isotope": "H-1", "isotropic": 29.6, "principal_values": [23.1, 26.5, 39.2]}], "localised_orbitals": [{"eV": 0.07, "spin": "up", "filling": 1.0, "share_on_the_near_atoms": 0.49, "largest_shares": {"Si114": 0.3, "Si91": 0.05}}], "included_correction_for_periodic_images_eV": 0.0, "near_atoms_angstrom": {"H259": [0.0, 0.0, 0.0], "Si125": [1.16, 0.93, 0.02], "H132": [2.22, 0.23, 0.79], "Si114": [-1.37, 0.18, -2.15], "O196": [-2.59, -1.34, 0.59], "O207": [-0.48, -2.46, 1.73], "Si121": [-3.01, -0.32, -0.61], "Si131": [0.58, 2.8, 1.3], "Si115": [2.22, 1.49, -1.99], "O189": [-3.25, 1.11, 0.12], "O251": [0.06, 2.23, 2.76], "Si166": [-2.08, -2.55, 1.52], "Si104": [-0.68, -1.7, -3.29], "O183": [-0.56, 3.74, 0.63], "Si148": [0.93, -3.31, 1.71], "Si113": [-0.12, -3.56, -1.88], "Si124": [1.83, -3.6, -0.51], "Si102": [-2.02, 2.08, -3.34]}}, "change of HSE06's formation energy in a cell of twice the area, eV": 0.0, "higher_forms_without_the_electronic_search": {"r²SCAN": [{"eV_higher": 0.03, "net_spin_moment_mu_B": 1, "new_bonds_angstrom": {"Si131–H259": 1.47}, "broken_bonds_angstrom": {"Si125–Si131": 3.35}}, {"eV_higher": 0.07, "net_spin_moment_mu_B": 1, "new_bonds_angstrom": {"Si131–H259": 1.46}, "broken_bonds_angstrom": {"Si125–Si131": 3.7}}, {"eV_higher": 0.17, "net_spin_moment_mu_B": 1, "new_bonds_angstrom": {"Si125–H259": 1.51}, "broken_bonds_angstrom": {"Si115–Si125": 2.89}}, {"eV_higher": 0.57, "net_spin_moment_mu_B": 1, "new_bonds_angstrom": {"Si122–H259": 1.66}}]}}, {"charge": "−1", "formation_energy_eV": {"HSE06": 2.21, "HISS": 2.54, "r²SCAN": 1.93}, "in_HSE06": {"net_spin_moment_mu_B": 0, "atoms": [{"atom": "H259", "bonds_angstrom": {"Si122": 1.683}, "iao_charge": -0.29}], "new_bonds_angstrom": {"Si122–H259": 1.68}, "largest_move_of_a_host_atom_angstrom": {"within 5 Å": 0.26, "beyond": 0.18}, "included_correction_for_periodic_images_eV": 0.08, "near_atoms_angstrom": {"H132": [1.04, -0.21, 0.18], "Si125": [0.55, 1.06, -0.48], "Si114": [-1.19, 0.28, -1.9], "Si131": [0.44, 2.71, 1.22], "O207": [-0.48, -2.46, 1.75], "O196": [-2.65, -1.43, 0.58], "Si121": [-3.0, -0.36, -0.59], "H259": [-0.23, 2.98, -1.29], "Si115": [2.25, 1.56, -2.0], "O251": [0.04, 2.09, 2.7], "O189": [-3.27, 1.05, 0.17], "Si104": [-0.65, -1.62, -3.19], "Si166": [-2.08, -2.63, 1.51], "Si148": [0.93, -3.3, 1.71], "Si113": [-0.1, -3.55, -1.86], "O183": [-0.61, 3.89, 0.84], "Si124": [1.85, -3.59, -0.51], "Si122": [-0.77, 4.48, -0.73]}}, "change of HSE06's formation energy in a cell of twice the area, eV": 0.0, "higher_forms_without_the_electronic_search": {"HSE06": [{"eV_higher": 0.1, "net_spin_moment_mu_B": 0, "new_bonds_angstrom": {"Si125–H259": 1.48}, "broken_bonds_angstrom": {"Si114–Si125": 3.12}}], "r²SCAN": [{"eV_higher": 0.06, "net_spin_moment_mu_B": 0, "new_bonds_angstrom": {"Si125–H259": 1.48}, "broken_bonds_angstrom": {"Si114–Si125": 3.11}}, {"eV_higher": 0.1, "net_spin_moment_mu_B": 0, "new_bonds_angstrom": {"Si122–H259": 1.48}, "broken_bonds_angstrom": {"Si116–Si122": 3.27}}, {"eV_higher": 0.17, "net_spin_moment_mu_B": 0, "new_bonds_angstrom": {"Si114–H259": 1.56}, "broken_bonds_angstrom": {"Si102–Si114": 2.9}}, {"eV_higher": 0.36, "net_spin_moment_mu_B": 0, "new_bonds_angstrom": {"Si120–H259": 1.8}}]}}], "agreement_of_the_functionals": {"formation_energies_of_one_sign": "3 of 3"}, "run_times": ["r²SCAN relaxation in our DFT code, 32 runs (258 to 259 atoms): 66 to 991 s each on 16 vCPUs (AMD EPYC, AMD EPYC 9755, Intel Xeon, Intel Xeon 6975P-C).", "search of the defect's forms with the learned potential PET-MAD, 2 runs (259 atoms): 552 to 727 s each on 16 vCPUs (AMD EPYC).", "r²SCAN single point with a search for lower states in our DFT code, 4 runs (258 to 259 atoms): 119 to 253 s each on 16 vCPUs (AMD EPYC, Intel Xeon).", "r²SCAN rough single points on the proposed forms in our DFT code, 8 runs (259 atoms): 54 to 181 s each on 16 vCPUs (AMD EPYC, AMD EPYC 9755, Intel Xeon).", "relaxations with a learned potential, and not DFT, 6 runs (259 atoms): 6 to 19 s each on one shared H100.", "HSE06 relaxation in our DFT code, 4 runs (258 to 517 atoms): 20 to 78 s each on one H100.", "HSE06 single point with a search for lower states in our DFT code (258 atoms): 34 s on one H200.", "HSE06 relaxation in our DFT code, 6 runs (259 atoms): 338 to 886 s each on 16 vCPUs (AMD EPYC, Intel Xeon, Intel Xeon 6975P-C).", "HSE06 single point with a search for lower states in our DFT code, 5 runs (259 atoms): 580 to 942 s each on 32 vCPUs (AMD EPYC, Intel Xeon).", "HISS single point with a search for lower states in our DFT code, 3 runs (259 atoms): 543 to 934 s each on 32 vCPUs (AMD EPYC, AMD EPYC 9755).", "HISS single point with a search for lower states in our DFT code (258 atoms): 60 s on one H200.", "TASK single point with a search for lower states in our DFT code, 4 runs (258 to 259 atoms): 103 to 767 s each on 16 vCPUs (AMD EPYC, AMD EPYC 9755, Intel Xeon).", "HSE06 relaxation in our DFT code (516 atoms): 35 s on one H200."]}